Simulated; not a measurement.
{"property": "capture of carriers at a defect's level", "host": "4H-SiC", "formula": "SiC", "space_group": "P6_3mc", "defect": "B on a site of Si next to C on a site of Si", "symbol": "B_Si–C_Si", "level": "(+1/0)", "lies_on": "the quasi-cubic site of Si and the quasi-cubic site of Si", "series": ["Capture at the levels of B_Si–C_Si in 4H-SiC", "Capture at the (+1/0) level of B_Si in 4H-SiC, alone and with a neighbouring defect", "Capture at the (+1/0) level of C_Si in 4H-SiC, alone and with a neighbouring defect"], "method": "Every value is calculated by DFT, and not measured, in our plane-wave PAW DFT code. Each is under its method's name: the screened hybrid HSE06; DD-r²SCAN, which is r²SCAN with a share of 1/ε∞ = 0.151 of unscreened exact exchange; the middle-range hybrid HISS; or plain r²SCAN, whose gap is too narrow. The cell has 160 sites, on r²SCAN's lattice, with a shifted 2×2×2 k-mesh and smooth cutoffs centred on 390 eV (HSE06, DD-r²SCAN, HISS and r²SCAN). Each charge's start came from a search of many sites, shapes and spins in r²SCAN and HSE06, on an earlier build. HSE06 relaxed those starts. To find two states that a downhill path joins, one charge's structure is then given the other charge and relaxed. Each method relaxed both states at those spins, and followed each along the line through the minima, with closed shells kept unpolarised. Lower electronic states were searched for at both minima's structures, and not at the other points. The points take a looser SCF tolerance than the default, which moved a test's energy by under 0.2 meV. Where the carrier leaves its orbital on the defect, the difference of the two curves is extended as a straight line. Levels have Kumagai and Oba's correction (Phys. Rev. B 89, 195205), and count from that method's own band edges. The ions beyond the cell are added, as a second vibration that a point charge displaces, to the relaxation energies, Huang–Rhys factors, light, barriers and cross-sections. Cross-sections follow Alkauskas, Yan and Van de Walle (Phys. Rev. B 90, 075202), on each method's anharmonic curves. All take HSE06's electron–phonon coupling with the bands within 26 meV of the edge, uncorrected for the cell's charge, and a point charge's Sommerfeld factor at HSE06's harmonic mean mass. That analysis is by our own code. There is no spin–orbit coupling, dispersion term, vibrational entropy or narrowing of the gap by vibrations.", "lab_check": {"result": "This kind missed most of the marks that were set before it was compared with measurements. Only its levels passed. The figures are HSE06's, mostly for Si, Ge and GaN, and no gate oxide or silicon nitride was checked.", "levels": "Passed in HSE06 and DD-r²SCAN, and missed in the other two. 55 of 57 were found, and missed by 0.13 eV on average (10% of the gap), and by up to 0.67. DD-r²SCAN's missed by 0.13, HISS's by 0.18 and r²SCAN's by 0.28. Differences within a host missed by 0.14 eV, which is 90% of their mean size, though those over 0.2 eV had the right sign in 93% of pairs. The only three in oxides (Ga₂O₃ and ZnO) were all about 0.4 eV too shallow (34 to 71% of their depth). HSE06's gaps of GaN and AlN are 8% too narrow, and the other hybrids' 5 to 16% too wide. Oxides' gaps may be further off.", "relaxation_energies": "Missed. 20 were too large by 0.17 eV on average (53% of the measured mean), as an offset and not a factor, and the other hybrids' were larger still. In GaN about 0.07 eV of that comes from how the measured ones are defined. Changes within a host were good to 28%, and those over 0.1 eV had the right sign in 96% of pairs. Ten phonon energies were 37% too low, largely as they leave out the ions beyond the cell.", "light": "Missed. All 16 energies were too low, by 0.45 eV on average (17%; DD-r²SCAN's missed by 12% and HISS's by 11%) and by up to 1.3 in ZnO, though changes over 0.2 eV within a host all had the right sign. Ten widths in GaN were within 11% on average, but their order was unreliable.", "cross_sections": "Missed badly. 30 of 44 got a value. The 16 that release under three times their relaxation energy were off by a median factor of 10, and by up to 10⁵. The other 14 were off by a median factor of about 6,000, and by up to 10¹⁰ or more, nearly all too low, as were all 7 at attractive centres.", "barriers": "Missed. The cross-sections' own had a value for only 11, which missed by 0.02 eV on average, or as much as their size. Of the 16 classical barriers on the curves, 8 were under 0.1 eV, and the rest were 0.12 to 2.3 eV. So a high barrier or a small cross-section here doesn't show that the real capture is slow."}, "known_error": "A random sample, of 69 levels of 25 defects, was repeated in HSE06 in a cell about twice as large, at one k-point. In gaps over 2 eV the levels moved by 0.3% of the gap on average, the relaxation energies by 1.5% of their mean and the barriers by 5% of theirs. In narrower gaps those were 1.3%, 7% and 27%, the last mostly in a few cases. Cross-sections typically moved under twofold, but at worst by over 10⁵ (in Ge). By the later, fuller set of those repeats, about one in nine distances between the minima, and one in seven Huang–Rhys factors, moved by 10% or more. Searching 26 crossings in all coordinates changed their barriers by about 20% of their mean, and lowered 5 by over 0.1 eV. In a small cell, VASP's HSE06 repeated 172 sums of the two relaxation energies to 0.3% of their mean in the wider gaps, and to 0.5% in the narrower. In one more it ended in another electronic state, and was 55% higher. A barrier that rests on an extended curve is rough. Searching 61 defects again, with three times the random moves, found a lower state at 7 of their 183 stable charges (4%).", "definitions": "Q is the mass-weighted distance along the straight line from the higher charge's minimum (x = 0) to the lower's (x = 1). A charge's relaxation energy is its energy at the other's structure above its own minimum. Its phonon energy is from the cell's curvature along Q about that minimum, and its Huang–Rhys factor counts the phonons in its relaxation. A barrier on the curves is the least classical energy at which the two states meet, with the carrier at its band's edge. Tunnelling or a crossing off the line can make a real activation energy far lower, and a repulsive centre's field adds to it. Marcus's is (released − λ)²/4λ, for the mean relaxation energy λ, where the two are within twofold. A capture is inverted if it releases more than the final charge's relaxation energy. Light's energies are vertical ones, between the level and that band's edge. They're given where they lie in the gap and both charges keep the carrier on the defect, and don't show that it glows. A width is at half height, for a Gaussian. It takes one vibration along the line for all those in the cell, and so is narrower than they would give wherever soft and stiff ones both take part. A cross-section is for direct capture by many phonons alone, into one final structure, and is the coefficient over √(3kT/m), with the density-of-states mass. It leaves out capture through excited or hydrogen-like states, other vibrations, Auger capture and light, so a real one can be far larger. The carrier is taken to be in its band, though many oxides trap holes by themselves. A host's atom between the sites, with an empty site beside it, has sometimes just swung aside by about 1 Å, with its bonds whole. A small v is a vacancy.", "notes_with_values_in_HSE06_unless_they_name_another_method": ["Some of these results are doubtful; see the notes after them."], "band_gap_eV": {"HSE06": 3.14, "DD-r²SCAN": 3.5, "HISS": 3.68, "r²SCAN": 2.61}, "level_above_valence_band_eV": {"HSE06": 0.36, "DD-r²SCAN": 0.36, "HISS": 0.51, "r²SCAN": -0.04}, "distance_between_the_minima_u½Å": {"HSE06": 2.1, "DD-r²SCAN": 1.57, "HISS": 2.1, "r²SCAN": 1.04}, "longest_move_of_an_atom_Å": {"HSE06": 0.4, "DD-r²SCAN": 0.27, "HISS": 0.39, "r²SCAN": 0.16}, "part_of_each_relaxation_energy_from_ions_beyond_the_cell_eV": 0.09, "states": [{"charge": 1, "net_spin_μB": 0, "structure_in_HSE06": "One C lies on a 4-fold site of Si, with 4 C at 1.47 to 1.76 Å. One B lies 0.47 Å from a 4-fold site of Si, with 3 C at 1.62 to 1.63 Å. Those two atoms are 3.45 Å apart.", "relaxation_energy_eV": {"HSE06": 0.49, "DD-r²SCAN": 0.46, "HISS": 0.62, "r²SCAN": 0.27}, "phonon_energy_meV": {"HSE06": 28, "DD-r²SCAN": 32, "HISS": 31, "r²SCAN": 35}, "Huang_Rhys_factor": {"HSE06": 15.0, "DD-r²SCAN": 12.0, "HISS": 18.0, "r²SCAN": 5.9}}, {"charge": 0, "net_spin_μB": 1, "structure_in_HSE06": "One C lies on a 4-fold site of Si, with 4 C at 1.57 to 1.67 Å. One B lies 0.42 Å from a 4-fold site of Si, with 3 C at 1.63 to 1.64 Å. Those two atoms are 3.47 Å apart.", "relaxation_energy_eV": {"HSE06": 1.81, "DD-r²SCAN": 1.2, "HISS": 2.05, "r²SCAN": 0.59}, "phonon_energy_meV": {"HSE06": 65, "DD-r²SCAN": 66, "HISS": 69, "r²SCAN": 67}, "Huang_Rhys_factor": {"HSE06": 27.0, "DD-r²SCAN": 18.0, "HISS": 29.0, "r²SCAN": 8.3}}], "electron_capture": {"reaction": "B_Si–C_Si(+1) + e⁻ → B_Si–C_Si(0)", "centre": "attractive", "energy_released_eV": {"HSE06": 2.78, "DD-r²SCAN": 3.14, "HISS": 3.17, "r²SCAN": 2.65}, "barrier_rests_on_an_extended_curve_in": "HSE06, DD-r²SCAN, HISS and r²SCAN", "barrier_on_the_curves_eV": {"HSE06": 0.08}, "emitted_light_eV": {"HSE06": 0.97, "DD-r²SCAN": 1.94, "HISS": 1.12, "r²SCAN": 2.06}, "its_width_at_0_K_eV": {"DD-r²SCAN": 0.8, "HISS": 0.86, "r²SCAN": 0.57}, "doubts_on_the_cross_section": "An attractive centre often captures much faster through its hydrogen-like states.", "direct_multiphonon_cross_section_at_300_K_cm²": {"HSE06": 5.3e-15, "DD-r²SCAN": 8.4e-18, "HISS": 2.8e-15, "r²SCAN": 1.9e-20}, "its_range_among_the_hybrids_in_decades": 2.8, "in_HSE06": {"coupling_eV_per_u½Å": 0.039, "coupling_taken_at": "B_Si–C_Si(0)", "Sommerfeld_factor_at_300_K": 9.5, "coefficient_at_300_K_cm³_per_s": 1e-07, "cross_section_cm²": {"150 K": 4.9e-15, "450 K": 5.8e-15}, "its_activation_energy_near_300_K_eV": 0.01}}, "hole_capture": {"reaction": "B_Si–C_Si(0) + h⁺ → B_Si–C_Si(+1)", "centre": "neutral", "energy_released_eV": {"HSE06": 0.36, "DD-r²SCAN": 0.36, "HISS": 0.51, "r²SCAN": -0.04}, "barrier_on_the_curves_eV": {"HSE06": 0.02, "DD-r²SCAN": 0.01, "HISS": 0.01}, "absorbed_light_that_frees_the_carrier_eV": {"HSE06": 2.17, "DD-r²SCAN": 1.56, "HISS": 2.56, "r²SCAN": 0.55}, "doubts_on_the_cross_section": "A value over 2.6e-14 cm² passes what s-wave scattering allows at 300 K, so it only shows that the capture is very fast.", "direct_multiphonon_cross_section_at_300_K_cm²": {"HSE06": 5.3e-14, "DD-r²SCAN": 3.6e-14, "HISS": 5.9e-14, "r²SCAN": 1.5e-16}, "its_range_among_the_hybrids_in_decades": 0.2, "in_HSE06": {"coupling_eV_per_u½Å": 0.063, "coupling_taken_at": "B_Si–C_Si(+1)", "Sommerfeld_factor_at_300_K": 1.0, "coefficient_at_300_K_cm³_per_s": 4.8e-07, "cross_section_cm²": {"150 K": 7.8e-14, "450 K": 4e-14}, "its_activation_energy_near_300_K_eV": -0.02}}, "agreement_between_methods": {"the_level_lies": {"in the gap's lower half": "HSE06, DD-r²SCAN and HISS", "outside the gap": "r²SCAN"}, "the_lower_barrier_on_the_curves_is": {"the hole's": "HSE06, DD-r²SCAN, HISS and r²SCAN"}, "the_electron's_capture_is": {"inverted": "HSE06, DD-r²SCAN, HISS and r²SCAN"}, "the_hole's_capture_is": {"not inverted": "HSE06, DD-r²SCAN, HISS and r²SCAN"}, "range_of_λ_among_the_hybrids_as_percent_of_its_mean": 46}, "atoms_in_HSE06": {"orbital_that_takes_the_carrier": "By Löwdin's projections at x = 0.5 and one k-point, which can make like atoms differ, it has 51% on C2 (mostly p) and 11% on C8 (mostly p), and 4% on the half of the atoms that is furthest from the defect.", "columns": "atom | place at x = 0, in Å from the defect's middle | move to x = 1, in Å | moments at x = 0 and 1, in μB | Bader charges likewise", "nearest_atoms": ["C1 | -0.83 -1.51 -0.03 | 0.09 -0.12 -0.10 | 0.00 0.03 | 0.06 0.10", "B1 | 0.83 1.51 0.03 | 0.00 -0.06 -0.02 | 0.00 0.03 | 1.88 1.86", "C2 | 0.45 -1.43 -0.77 | 0.14 0.37 0.03 | 0.00 0.54 | -1.19 -1.48", "C3 | -2.10 -0.80 -0.66 | 0.03 -0.03 -0.02 | 0.00 0.01 | -2.01 -2.08", "C4 | -0.75 -1.58 1.56 | 0.03 -0.03 -0.03 | 0.00 0.01 | -2.03 -2.10", "C5 | -0.58 1.91 -0.68 | -0.01 0.01 -0.01 | 0.00 0.02 | -2.73 -2.72", "C7 | 0.82 1.10 1.61 | 0.00 0.00 0.00 | 0.00 0.02 | -2.73 -2.73", "C8 | -0.55 -3.10 -0.77 | -0.19 -0.12 0.08 | 0.00 0.05 | -1.81 -2.08", "Si1 | -2.27 -4.22 -0.11 | 0.01 -0.01 -0.01 | 0.00 0.01 | 2.75 2.84", "Si2 | 2.29 -1.72 -0.10 | 0.00 0.09 -0.01 | 0.00 0.04 | 2.82 2.85", "Si3 | 0.73 -0.82 -2.66 | 0.03 0.07 0.03 | 0.00 0.05 | 2.80 2.83"]}, "curves_in_HSE06": {"columns": "x | Q in u½Å | the cell's energy in eV above its own minimum, of B_Si–C_Si(+1) | of B_Si–C_Si(0). Brackets mark a point that the curve leaves out, as one charge's electrons are changing their state there or before it, and a dash one that wasn't obtained.", "points": ["-1.17 | -2.44 | 2.708 | –", "-0.99 | -2.08 | 1.497 | –", "-0.77 | -1.62 | 0.649 | –", "-0.62 | -1.30 | 0.332 | (2.944)", "0.00 | 0.00 | 0.000 | 1.716", "0.25 | 0.52 | 0.024 | 1.075", "0.50 | 1.05 | 0.090 | 0.513", "0.75 | 1.57 | 0.207 | 0.135", "1.00 | 2.10 | 0.406 | 0.000", "1.26 | 2.63 | 0.752 | 0.151", "1.51 | 3.17 | 1.294 | 0.602", "1.78 | 3.73 | 2.114 | 1.395", "2.07 | 4.33 | (3.292) | 2.590"]}, "host_crystal": {"primitive_cell_Å": ["3.0779 0.0000 0.0000", "-1.5390 2.6655 0.0000", "0.0000 0.0000 10.0772"], "supercell_matrix": [[0, 4, 0], [2, -1, -1], [-5, -2, 0]], "nearest_image_Å": 12.3, "means_over_directions_in_r²SCAN": {"optical_permittivity": 6.64, "static_permittivity": 10.0, "mean_longitudinal_optical_phonon_meV": 121}, "masses_of_one_band_and_valley_in_HSE06": {"electron": {"density_of_states": 0.35, "harmonic_mean": 0.34}, "hole": {"density_of_states": 1.6, "harmonic_mean": 0.68}}}, "notes_on_the_results": {"notes_with_values_in_HSE06_unless_they_name_another_method": ["At the other charge's structure B_Si–C_Si(+1) has a lower electronic state than the one whose values are given: by 0.05 eV in r²SCAN (net spin 0.5 μB).", "In r²SCAN the level lies outside the gap, so one of the two charges would give up its carrier to a band."]}, "run_times": ["HSE06 relaxation and search for lower electronic states in our DFT code, 3 runs (160 atoms): 21 to 25 s each on one H100.", "HSE06 in our DFT code: both charges' relaxations, the points of both curves, and the searches for lower electronic states (160 atoms): 156 s on one H100.", "HSE06 relaxation of the perfect supercell, and band edges in the primitive cell, in our DFT code (160 atoms): 12 s on one H200.", "HSE06 electron–phonon couplings with the band edges in our DFT code (160 atoms): 105 s on one H100.", "DD-r²SCAN in our DFT code: both charges' relaxations, the points of both curves, and the searches for lower electronic states (160 atoms): 198 s on one H100.", "DD-r²SCAN relaxation of the perfect supercell, and band edges in the primitive cell, in our DFT code (160 atoms): 15 s on one H100.", "HISS in our DFT code: both charges' relaxations, the points of both curves, and the searches for lower electronic states (160 atoms): 208 s on one H100.", "HISS relaxation of the perfect supercell, and band edges in the primitive cell, in our DFT code (160 atoms): 33 s on one H200.", "r²SCAN in our DFT code: both charges' relaxations, the points of both curves, and the searches for lower electronic states (160 atoms): 1,028 s on 32 vCPUs (AMD EPYC 9755).", "r²SCAN relaxation of the perfect supercell, and band edges in the primitive cell, in our DFT code (160 atoms): 17 s on 32 vCPUs (AMD EPYC)."]}